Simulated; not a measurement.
{"formula": "Cu3Au4Zn2", "space_group": "C2/m", "property": "relaxed structure and formation energy", "method": {"name": "r²SCAN", "program": "our DFT code", "known_error": "On alloys and other crystals with few anions or none in our tests, it missed measured formation enthalpies by 0.05 eV per atom and volumes by 1.5% on average. Its competing phases and elements may have used any of our builds. Put on one zero, their energies agreed within 0.13 meV per atom in nine of ten, but about one magnetic run in fifty ended in another state."}, "notes": ["A learned potential took the relaxation's first steps, and DFT finished it. No distortion of lower symmetry was looked for, except any that an order of spins or orbitals brings, so the crystal may be unstable against one.", "The values with spin–orbit coupling rest on a further run, with no atom moved. All the others leave it out. In our tests on six compounds, our DFT code and VASP differed by 0.01 eV per atom on average in the coupling's effect on the formation energy.", "The hull is built from a list of measured and predicted phases of these elements, in the same method. Most of those were relaxed by a learned potential and then loosely by DFT, which in a few left the potential's cell as it was.", "In our tests the cohesive energies of 22 transition metals missed by 0.4 eV per atom on average, and a compound carries its elements' errors in proportion.", "The states at the Fermi level are averaged over about 0.1 eV.", "A label such as Cu1 counts that element's sites, in the structure's order.", "The formation energy is relative to fcc Cu, fcc Au and hcp Zn.", "Our list of phases has no other structure of this formula, so none was compared."], "structure": {"cell": {"a": 8.409, "b": 3.97, "c": 8.176, "beta": 104.59}, "sites": [["Cu", "2a", 0, 0, 0], ["Cu", "4i", 0.3397, 0, 0.4536], ["Au", "4i", 0.0157, 0, 0.3331], ["Au", "4i", 0.3352, 0, 0.1118], ["Zn", "4i", 0.3209, 0, 0.7672]], "relaxed_in": "r²SCAN", "before_relaxation": {"source": "a calculated one from the Alexandria database", "space_group": "C2/m", "cell": {"a": 8.562, "b": 3.988, "c": 8.328, "beta": 104.76}, "sites": [["Cu", "2a", 0, 0, 0], ["Cu", "4i", 0.3389, 0, 0.4528], ["Au", "4i", 0.0147, 0, 0.3335], ["Au", "4i", 0.3355, 0, 0.1114], ["Zn", "4i", 0.3215, 0, 0.767]]}}, "values": {"formation_energy_eV_per_atom": -0.134, "energy_above_hull_meV_per_atom": 3, "cohesive_energy_eV_per_atom": 3.28, "band_gap_eV": 0.0, "states_at_fermi_level_per_eV_per_atom": 0.24, "unenhanced_sommerfeld_coefficient_mJ_per_K2_per_mol_of_atoms": 0.57, "density_g_per_cm3": 13.95, "volume_Å3_per_atom": 14.67, "magnetic_order": "none", "formation_energy_with_spin_orbit_eV_per_atom": -0.146, "band_gap_with_spin_orbit_eV": 0.0, "states_at_fermi_level_with_spin_orbit_per_eV_per_atom": 0.25, "dimensions_of_bonding": 3, "is_polar": false, "nearest_neighbours_Å": {"Cu–Zn": 2.61, "Cu–Au": 2.65, "Au–Zn": 2.66}, "neighbours": {"Cu1": "8 Au (2 at 2.69, 4 at 2.71 and 2 at 2.74 Å) and 4 Zn at 2.90 Å [cuboctahedron]", "Cu2": "3 Zn (1 at 2.61 and 2 at 2.79 Å), 3 Cu (1 at 2.61 and 2 at 2.71 Å) and 6 Au at 2.65 to 2.80 Å [cuboctahedron]", "Au1": "6 Cu at 2.65 to 2.80 Å, 3 Zn (2 at 2.66 and 1 at 2.74 Å) and 3 Au (1 at 2.81 and 2 at 2.85 Å) [cuboctahedron]", "Au2": "4 Zn (2 at 2.70, 1 at 2.79 and 1 at 2.81 Å), 4 Cu (2 at 2.71, 1 at 2.74 and 1 at 2.79 Å) and 4 Au (2 at 2.83 and 2 at 2.85 Å) [cuboctahedron]", "Zn": "5 Cu (1 at 2.61, 2 at 2.79 and 2 at 2.90 Å) and 7 Au at 2.66 to 2.81 Å [cuboctahedron]"}, "shortest_distances_of_other_pairs_Å": {"Zn–Zn": 3.97}, "lowest_mixture_of_other_formulas": [{"formula": "CuAu2Zn", "space_group": "Fm-3m", "share_of_atoms": 0.778, "formation_energy_eV_per_atom": -0.153, "structure_is_from": "the Materials Project"}, {"formula": "Cu3Au", "space_group": "Pm-3m", "share_of_atoms": 0.111, "formation_energy_eV_per_atom": -0.041, "structure_is_from": "the Materials Project"}, {"formula": "Cu2AuZn", "space_group": "P4/mmm", "share_of_atoms": 0.111, "formation_energy_eV_per_atom": -0.124, "structure_is_from": "Alexandria"}], "energy_above_that_mixture_meV_per_atom": 3}, "notes_on_the_results": {"notes": ["The relaxed crystal is itself among the listed phases, one from Alexandria.", "No lower state came from starting with parallel spins."]}, "run_times": {"relaxation_and_ground_state": ["The learned potential PET-MAD, first guess at the structure, which DFT may not use (9 atoms): 14 s on 4 vCPUs (AMD EPYC).", "Our DFT code, r²SCAN single point, 2 runs (9 atoms): 13 s (288 k-points, light settings) and 15 s (72 k-points, spin-polarised) on 4 vCPUs (AMD EPYC).", "Our DFT code, r²SCAN single point, 3 runs (9 atoms): from 7 s (288 k-points, spin-polarised, light settings) to 10 s (675 k-points) on 16 vCPUs (AMD EPYC), summing to 25 s.", "Our DFT code, r²SCAN relaxation, 2 runs (9 atoms): 15 s (300 k-points, 5 steps) and 19 s (675 k-points, 4 steps) on 16 vCPUs (AMD EPYC).", "Our DFT code, r²SCAN single point with band energies (9 atoms, 320 k-points, bands at 451 k-points): 19 s on 16 vCPUs (AMD EPYC).", "Our DFT code, r²SCAN single point with density of states (9 atoms, 192 k-points, 1,536-point k-mesh for the density of states): 11 s on 16 vCPUs (AMD EPYC).", "Our DFT code, r²SCAN+SOC single point with density of states (9 atoms, 192 k-points, 1,536-point k-mesh for the density of states): 46 s on 16 vCPUs (AMD EPYC).", "Together these used 39 vCPU-minutes."]}}